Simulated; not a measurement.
{"material": "amorphous Si₆₄Zn₂₄Ti₁₂ oxide", "family": "silicate glasses and oxynitrides", "design": {"base": "Si", "second": "Ti", "second_percent": 12, "third": "Zn", "third_percent": 24, "fourth": null, "fourth_percent": 0, "nitrogen": 0}, "nominal_atomic_percent": {"O": 63.77, "Si": 23.19, "Ti": 4.35, "Zn": 8.7}, "method": "One cell of this glass, which learned potentials quenched from the melt and DFT then relaxed. One cell's values scatter about the glass's. Springs kept the hot anions from pairing. So fast a quench leaves more disorder than a real glass has, and the composition may really crystallise or unmix. VASP then calculated the cells in r²SCAN+rVV10 at one k-point, without spin. A learned potential proposes how the ions follow a strain or a field, and directions in which it slides are pinned. That can leave one cell's modulus a fifth too high. The moduli are Voigt's averages, an upper bound. Neighbours are counted within 1.32 times the cation's usual distance to its three nearest anions, and their means are over the cations. The mean bond length averages each kind of bond's median. The formation energy is from the elements' crystals and molecules, with no correction. The electrons' responses are plain r²SCAN's. The spectrum is of independent electrons on a finer mesh, with the empty bands raised by HSE06's shift. Tauc's line is fitted where α is 30,000 to 200,000 per cm, and no gap is given where it ends well below the cells' lowest transitions. The index is at 633 nm, from ε∞ in a finite field, with that spectrum's dispersion.", "check_against_measurements": {"summary": "Against measurements on dense films and bulk glasses of oxides and oxynitrides, this method's mean error, and its root-mean-square error in a change, were: density 1% low and 5% (45 cases); Young's modulus 18% low and 21% (29 cases); index 1% high and 3% (34 cases); dielectric constant κ 3% low and 37% (76 cases); Tauc gap 13% low and 23% (31 cases, and 1 with no value). Over amorphous materials of all sorts, they were 1% high and 2% for 50 bond lengths, and 1% high and 13% for 53 coordination numbers. No formation energy or thermal conductivity was compared.", "properties": {"density": {"bar": "met", "least_change_taken_as_resolved": "12%"}, "Young's modulus": {"bar": "missed, with an error in a change of 21% (23% among films), against a bar of 11% and 64% for predicting no change", "least_change_taken_as_resolved": "26%"}, "refractive index": {"bar": "missed, with an error in a change of 4.1% among films, against a bar of 3.5% and 19% for predicting no change", "least_change_taken_as_resolved": "7%"}, "dielectric constant κ": {"bar": "missed, with an error in a change of 37% (45% among films), against a bar of 15% and 90% for predicting no change", "least_change_taken_as_resolved": "57%"}, "Tauc gap": {"bar": "missed, with an error in a change of 23%, against a bar of 9% and 39% for predicting no change", "least_change_taken_as_resolved": "26%"}, "mean bond length": {"bar": "missed, with an error in a change of 2.7% among films, against a bar of 2% and 22% for predicting no change", "least_change_taken_as_resolved": "4%"}, "mean coordination number": {"bar": "missed, with an error in a change of 13% (15% among films), against a bar of 10% and 69% for predicting no change", "least_change_taken_as_resolved": "17%"}}}, "atoms_in_the_cell": {"O": 64, "Si": 23, "Ti": 5, "Zn": 8}, "density_g_per_cm3": 2.657, "youngs_modulus_gpa": 57.594, "mean_coordination": 4.0, "mean_bond_length_angstrom": 1.718, "formation_energy_ev_per_atom": -2.771, "bulk_modulus_gpa": 36.684, "shear_modulus_gpa": 23.254, "failures": [], "structure_from_the_learned_potential": {"cubic_cell_side_angstrom": 11.509, "positions_angstrom": {"O": [[5.617, 4.31, 2.997], [2.483, 11.501, 9.462], [2.513, 10.042, 7.081], [10.744, 0.147, 10.548], [9.732, 5.628, 6.639], [5.813, 1.585, 2.911], [2.032, 4.269, 3.886], [6.471, 3.972, 9.791], [0.294, 5.635, 2.409], [1.945, 2.416, 8.701], [10.754, 5.802, 9.024], [6.508, 5.246, 6.153], [10.348, 7.516, 4.25], [3.738, 2.691, 1.837], [3.851, 5.352, 10.945], [0.988, 10.086, 0.287], [1.404, 6.48, 11.212], [3.741, 8.759, 3.538], [7.027, 2.071, 8.035], [2.498, 8.901, 9.63], [8.79, 8.184, 7.058], [10.692, 3.273, 2.317], [6.204, 8.631, 2.616], [5.581, 0.72, 6.284], [1.365, 9.682, 3.025], [3.87, 5.095, 5.66], [1.889, 3.907, 0.314], [2.82, 8.463, 1.075], [10.419, 5.082, 0.304], [5.635, 9.973, 4.889], [8.32, 2.077, 10.281], [1.721, 1.259, 4.409], [9.111, 10.349, 8.76], [8.597, 1.886, 2.792], [0.434, 1.438, 6.727], [4.039, 2.735, 4.43], [2.834, 5.766, 1.864], [10.713, 0.585, 1.94], [3.504, 2.089, 10.778], [3.51, 10.892, 2.036], [5.309, 7.319, 4.78], [9.275, 5.593, 2.606], [7.292, 8.882, 0.196], [7.676, 10.703, 2.014], [0.252, 10.781, 5.534], [1.623, 1.391, 0.957], [11.28, 8.238, 10.597], [4.475, 1.317, 8.537], [1.809, 6.827, 4.118], [10.628, 1.49, 4.399], [7.619, 0.098, 4.769], [11.347, 3.734, 7.693], [7.128, 10.267, 7.054], [0.609, 8.322, 6.163], [8.868, 7.088, 10.566], [7.196, 8.604, 9.093], [7.855, 6.763, 4.384], [2.111, 3.392, 6.345], [0.5, 10.081, 8.256], [6.253, 6.73, 10.551], [8.75, 8.195, 2.277], [4.792, 5.619, 8.161], [4.968, 3.246, 6.957], [8.798, 4.012, 8.492]], "Si": [[10.209, 1.822, 2.86], [2.82, 9.482, 2.366], [9.081, 7.024, 3.375], [7.437, 7.825, 10.492], [2.14, 10.146, 8.689], [7.683, 3.045, 9.194], [1.745, 5.617, 3.055], [5.543, 1.828, 7.447], [1.066, 2.759, 7.385], [0.914, 9.811, 6.634], [2.986, 3.765, 5.075], [7.507, 9.116, 1.78], [2.489, 5.422, 0.305], [0.398, 0.881, 5.195], [10.127, 4.759, 7.944], [4.874, 2.912, 3.018], [3.104, 1.487, 9.345], [10.506, 4.822, 1.891], [8.092, 9.342, 7.959], [6.506, 11.007, 5.772], [2.706, 2.539, 0.602], [5.102, 4.839, 6.782], [5.31, 8.714, 3.944]], "Ti": [[10.594, 6.491, 10.645], [5.32, 5.368, 9.903], [0.263, 0.177, 0.52], [1.646, 8.439, 11.202], [7.348, 0.659, 3.06]], "Zn": [[10.707, 9.821, 9.745], [9.015, 0.509, 9.732], [6.321, 5.62, 4.104], [2.555, 0.613, 2.957], [3.477, 6.969, 4.879], [10.456, 7.395, 6.246], [7.941, 6.499, 6.347], [0.522, 8.382, 4.021]]}}, "structure_relaxed_by_dft": {"cubic_cell_side_angstrom": 11.498, "positions_angstrom": {"O": [[5.588, 4.319, 2.986], [2.484, 11.484, 9.455], [2.522, 10.032, 7.075], [10.727, 0.127, 10.543], [9.736, 5.608, 6.615], [5.798, 1.581, 2.925], [2.027, 4.267, 3.884], [6.447, 3.96, 9.783], [0.303, 5.631, 2.385], [1.961, 2.417, 8.705], [10.766, 5.826, 8.993], [6.503, 5.24, 6.133], [10.344, 7.509, 4.237], [3.701, 2.662, 1.872], [3.83, 5.304, 10.921], [0.998, 10.071, 0.296], [1.398, 6.462, 11.2], [3.731, 8.775, 3.534], [7.033, 2.088, 8.018], [2.493, 8.873, 9.625], [8.793, 8.162, 7.051], [10.698, 3.267, 2.312], [6.195, 8.616, 2.604], [5.579, 0.731, 6.281], [1.358, 9.692, 3.004], [3.861, 5.102, 5.66], [1.864, 3.89, 0.336], [2.82, 8.437, 1.08], [10.403, 5.073, 0.289], [5.637, 9.986, 4.863], [8.336, 2.082, 10.267], [1.738, 1.253, 4.402], [9.099, 10.326, 8.749], [8.588, 1.907, 2.8], [0.455, 1.425, 6.73], [4.041, 2.74, 4.45], [2.844, 5.752, 1.858], [10.689, 0.574, 1.952], [3.494, 2.073, 10.794], [3.518, 10.891, 1.998], [5.302, 7.324, 4.78], [9.273, 5.584, 2.599], [7.291, 8.884, 0.187], [7.678, 10.696, 2.021], [0.263, 10.767, 5.527], [1.604, 1.373, 0.977], [11.256, 8.234, 10.636], [4.49, 1.316, 8.55], [1.809, 6.832, 4.101], [10.634, 1.498, 4.404], [7.628, 0.125, 4.767], [11.32, 3.702, 7.719], [7.123, 10.249, 7.031], [0.62, 8.307, 6.151], [8.851, 7.081, 10.533], [7.175, 8.586, 9.07], [7.846, 6.762, 4.368], [2.09, 3.411, 6.347], [0.504, 10.059, 8.251], [6.23, 6.724, 10.566], [8.746, 8.189, 2.261], [4.8, 5.646, 8.155], [4.949, 3.257, 6.974], [8.778, 4.052, 8.506]], "Si": [[10.202, 1.824, 2.868], [2.82, 9.488, 2.348], [9.076, 7.019, 3.36], [7.416, 7.818, 10.476], [2.149, 10.125, 8.686], [7.679, 3.055, 9.191], [1.748, 5.614, 3.047], [5.542, 1.838, 7.447], [1.068, 2.754, 7.396], [0.923, 9.797, 6.629], [2.977, 3.768, 5.08], [7.497, 9.11, 1.773], [2.478, 5.401, 0.305], [0.417, 0.878, 5.193], [10.121, 4.76, 7.94], [4.861, 2.909, 3.029], [3.113, 1.478, 9.351], [10.503, 4.814, 1.878], [8.08, 9.322, 7.941], [6.505, 11.011, 5.759], [2.685, 2.523, 0.62], [5.096, 4.847, 6.779], [5.3, 8.717, 3.934]], "Ti": [[10.577, 6.487, 10.631], [5.309, 5.363, 9.895], [0.244, 0.159, 0.53], [1.646, 8.417, 11.203], [7.344, 0.669, 3.059]], "Zn": [[10.687, 9.788, 9.735], [9.015, 0.506, 9.703], [6.307, 5.624, 4.087], [2.561, 0.639, 2.921], [3.469, 6.973, 4.88], [10.46, 7.374, 6.232], [7.944, 6.48, 6.33], [0.516, 8.388, 3.995]]}}, "run_times": ["melt and quench on the learned potential PET-MAD-S 1.6, 6 runs (99 to 100 atoms): 3,544 to 7,157 s each on 4 vCPUs (AMD EPYC, Intel Xeon).", "r²SCAN+rVV10 relaxation in VASP, 6 runs (99 to 100 atoms): 539 to 3,194 s each on 16 vCPUs (AMD EPYC, Intel Xeon).", "r²SCAN response to a field in VASP, 4 runs (99 to 100 atoms): 961 to 3,193 s each on 16 vCPUs (AMD EPYC, Intel Xeon).", "r²SCAN response to a field in VASP (again, by damped steps, as the Born charges had missed their sum rule), 3 runs (99 to 100 atoms): 1,521 to 2,848 s each on 16 vCPUs (AMD EPYC, Intel Xeon).", "r²SCAN+rVV10 force constants in VASP, 4 runs (99 to 100 atoms): 1,146 to 1,745 s each on 16 vCPUs (AMD EPYC, Intel Xeon).", "r²SCAN+rVV10 elastic constants in VASP, 6 runs (99 to 100 atoms): 1,528 to 2,615 s each on 16 vCPUs (AMD EPYC, Intel Xeon).", "HSE06 levels in VASP, 4 runs (99 to 100 atoms): 159 to 283 s each on 16 vCPUs (AMD EPYC, Intel Xeon).", "r²SCAN optical spectrum in VASP, 4 runs (99 to 100 atoms): 460 to 799 s each on 16 vCPUs (AMD EPYC, Intel Xeon)."]}